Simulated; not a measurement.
{"formula": "LuRu3B2", "space_group": "P6/mmm", "property": "Bader charges", "method": {"name": "r²SCAN, with Bader's analysis of the density", "program": "our DFT code", "known_error": "In our tests on over 100 crystals, our DFT code's and VASP's mean charges of an element differed by 0.01 e in the median, and by about 0.3 e at most, in perchlorates, where our DFT code's match a calculation with all the electrons."}, "notes": ["A Bader charge is not an oxidation state: in a salt it's usually smaller, and in an alloy it also counts how the atoms share the space.", "Our own script averages the atoms' charges, and gives any maximum of the density on a bond between two like atoms of a non-metal or metalloid to those atoms.", "Electrons between the atoms, as in an electride, count as an atom's unless the density has a maximum there."], "values": {"mean_charges_e": {"Lu": 1.65, "Ru": -0.36, "B": -0.28}, "mean_basin_volumes_Å3": {"Lu": 13.7, "Ru": 15.9, "B": 7.8}}, "structure": {"cell": {"a": 5.442, "c": 3.005}, "sites": [["Lu", "1a", 0, 0, 0], ["Ru", "3g", 0.5, 0, 0.5], ["B", "2c", "1/3", "2/3", 0]], "relaxed_in": "r²SCAN", "starting_structure": "a measured one from the Crystallography Open Database"}, "ground_state": {"method": "r²SCAN", "program": "our DFT code", "energy_above_hull_meV_per_atom": 35, "magnetic_order": "none"}, "run_times": {"this_property": ["Our DFT code, r²SCAN single point with Bader charges (6 atoms, 1,296 k-points): 26 s on 4 vCPUs (Intel Xeon)."]}}